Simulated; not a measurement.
{"formula": "ZrTiNi2", "space_group": "Amm2", "property": "optical response and colour of a metal", "method": {"name": "r²SCAN", "program": "dft", "known_error": "In our tests on 21 metals, its reflectance near 633 nm missed the measured one by 4 percentage points in the median, but by 19 to 28 in copper, TiN and AuAl₂, and in an earlier test by 38 in VN."}, "notes": ["The spectrum is that of independent particles, without local fields or spin–orbit coupling. The free electrons' damping isn't calculated, but taken as 0.1 eV. The transitions between bands are smeared by 0.1 eV, and their lifetimes, which would smooth peaks and dips, are left out.", "A reflectance is a flat surface's at normal incidence, and the colour is that of its mirror reflection in daylight. They and ε are means over polarisations. The film is free-standing and has that mean ε, and the sunlight is AM1.5G. The sphere is far smaller than the wavelength, and a value for a range is a mean over photon energy.", "The lowest plasmon is taken as the first energy at which ε₁ rises through zero with an ε₂ under 2, or under 5 if that zero is sharp. The strongest peak of energy loss can lie far higher. Over 8 eV ε₁ often grazes zero, so the plasmon can be many eV wide, and another zero could have counted. Its energy hasn't been tested against measurement."], "structure": {"cell": {"a": 3.992, "b": 3.106, "c": 9.745}, "sites": [["Zr", "2a", 0, 0, 0], ["Ti", "2b", 0.5, 0, 0.279], ["Ni", "2a", 0, 0, 0.7299], ["Ni", "2b", 0.5, 0, 0.5644]], "relaxed_in": "r²SCAN", "starting_structure": "a calculated one from the Materials Project"}, "values": {"unscreened_plasma_energy_of_free_electrons_eV": 3.31, "least_unscreened_plasma_energy_over_polarisations_eV": 2.97, "polarisation_of_plasmon_and_onset": "along b", "lowest_plasmon_eV": 15.17, "interband_onset_eV": null, "reflectance_percent": {"450 nm": 52, "550 nm": 54, "633 nm": 54, "650 nm": 55}, "permittivity_at_633_nm": {"ε1": 2.0, "ε2": 22}, "interband_ε2": {"0.5 eV": 70, "0.75 eV": 57, "1 eV": 50, "1.25 eV": 33, "1.5 eV": 25, "2 eV": 21, "3 eV": 18, "5 eV": 9.0}, "colour_CIELAB": {"L*": 78, "a*": 0, "b*": 1, "C*": 1}, "sunlight_absorbed_by_an_opaque_piece_percent": 42, "daylight_through_a_10_nm_film_percent": 21, "width_of_hyperbolic_range_eV": 0.0, "absorption_of_a_small_sphere_in_water_um2_per_um3": {"400 to 700 nm": 12, "700 to 1350 nm": 4.7}, "mean_interband_ε2_from_800_to_2500_nm": 46}, "ground_state": {"method": "r²SCAN", "program": "dft", "energy_above_hull_meV_per_atom": 39, "magnetic_order": "none"}, "notes_on_the_results": {"notes": ["The free electrons' plasma energy is 3.31 eV (3.0 along a, 3.9 along b and 3.0 along c). The plasmon is given for light polarised along b, where the crystal conducts best. That polarisation's ε₁ first rises through zero at 0.70 eV, but with an ε₂ of 62 that is too damped to count as a plasmon. The lowest zero that is sharp, or has little loss, is the plasmon at 15.17 eV.", "For light polarised along b, the ε₂ of the transitions between bands is already over 1 at 0.3 eV, the lowest energy that is looked at, so no onset is given. A clear window, in which it stays under 1 just above the plasmon, is looked for only where the plasmon lies under 5 eV.", "At 633 nm, by axis, ε is 3.8 + 24i along a, −2.9 + 22i along b and 5.1 + 20i along c. Depending on the polarisation, it reflects 54% along a, 58% along b and 50% along c, a contrast of 8 points.", "The absorption of a small sphere of it in water has no strong, clear peak between 0.5 and 5 eV, but rises to 56 μm² per μm³ by 5 eV. The sphere's plasmon needs ε₁ near −3.5 and a small ε₂.", "From 1.30 eV to 3.87 eV, ε₁ is negative for one polarisation and positive for another, and that is the widest of several such stretches. But to count as hyperbolic it has to be larger in size than ε₂ in both, and no such range is 0.05 eV wide. Within that stretch it comes nearest at 1.68 eV, where ε is 7.4 + 26i along a, −7.6 + 28i along b and 4.8 + 21i along c.", "The remaining notes are on the crystal's structure and ground state.", "Another structure of this formula, one from Alexandria in space group P2_1/m, lies 33 meV per atom below the crystal."]}, "run_times": {"this_property": ["r²SCAN single point with independent-particle optics (4 atoms, 1,050 k-points, 525-point k-mesh for the optics, 71 bands, k·p interpolation between the k-points): 94 s on 4 vCPUs (Intel Xeon)."]}}